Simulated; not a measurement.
{"formula": "Nb2Co2Zn", "space_group": "P4/mbm", "property": "magnetic ground state among collinear orders", "method": {"name": "r²SCAN", "program": "dft", "known_error": "On metals of V to Ni other than oxides and halides in our tests, it told rightly whether a magnet has a net moment or is an antiferromagnet in 82 of 96, made strong magnets' net moments 14% too large on average, and gave moments to 13 of 22 that have no magnetic order. Its competing phases and elements may have used any of our builds. Put on one zero, their energies agreed within 0.13 meV per atom in nine of ten, but about one magnetic run in fifty ended in another state."}, "notes": ["The moments are spins alone, and a site's is that within a sphere whose radius is about 0.4 of its atom's shortest bond.", "r²SCAN puts the magnetic metals Cr, Fe and Co too low in energy beside many of their compounds, so one that has been made can seem unstable, most of all where that element is among its competing phases.", "Plain r²SCAN's moments in the antiferromagnetic metals that we tested were about right where the measured ones are large, but 1 to 2 μB too high where those are about 2 μB or less. Plain r²SCAN also gives moments, small or large, to many metals that have no magnetic order."], "caution": "Some of these results are doubtful; see the notes after them.", "structure": {"cell": {"a": 6.896, "c": 3.006}, "sites": [["Nb", "4g", 0.1713, 0.6713, 0], ["Co", "4h", 0.3714, 0.8714, 0.5], ["Zn", "2b", 0, 0, 0.5]], "relaxed_in": "r²SCAN", "starting_structure": "a calculated one from the Alexandria database"}, "values": {"magnetic_order": "antiferromagnetic", "kind_of_order_is_decided_in_this_method": true, "net_moment_μB_per_formula_unit": 0.0, "site_moments_μB": {"Nb": [0.03, -0.03], "Co": [0.86, -0.86]}, "list_of_orders": [{"order": "the ground state's order (spins opposed in none of the Co–Co pairs at 2.49 Å, all at 3.82 Å and none at 5.41 Å)", "energy_meV_per_magnetic_atom": -29}, {"order": "spins opposed in all of the Co–Co pairs at 2.49 Å, half at 3.82 Å and none at 5.41 Å", "energy_meV_per_magnetic_atom": -23}, {"order": "spins opposed in all of the Co–Co pairs at 2.49 Å, half at 3.82 Å and all at 5.41 Å", "energy_meV_per_magnetic_atom": -19.5}, {"order": "spins opposed in none of the Co–Co pairs at 2.49 Å, half at 3.82 Å and all at 5.41 Å (0.5 μB on Co)", "energy_meV_per_magnetic_atom": -7.6}, {"order": "parallel spins (0.4 μB on Co)", "energy_meV_per_magnetic_atom": 0}]}, "ground_state": {"method": "r²SCAN", "program": "dft", "energy_above_hull_meV_per_atom": 86}, "notes_on_the_results": {"notes": ["By their coarse meshes of k-points, the list's energies can be several meV off.", "Spins are parallel out to 3.01 Å, and opposed in all of the Co–Co pairs at 3.83 Å and in none at 3.92 Å. The spins form (100) layers 1.8 Å apart, two up and two down.", "This is the lowest state found from 13 collinear starts. The list's distances and energies, per Co, are from rougher runs with fewer k-points, on the structure relaxed from parallel spins. With the two compared states relaxed and with the full k-points, this state lies 31 meV per Co below parallel spins. The list leaves out further states, from +4.4 up."]}}